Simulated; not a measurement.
{"formula": "CaFe2Al10", "space_group": "Cmcm", "property": "relaxed structure and formation energy", "method": {"name": "r²SCAN", "program": "dft", "known_error": "On magnetic metals in our tests, it missed measured formation enthalpies by 0.08 eV per atom and volumes by 2% on average. Its competing phases and elements may have used any of our builds. Put on one zero, their energies agreed within 0.13 meV per atom in nine of ten, but about one magnetic run in fifty ended in another state."}, "notes": ["A learned potential took the relaxation's first steps, and DFT finished it. No distortion of lower symmetry was looked for, except any that an order of spins or orbitals brings, so the crystal may be unstable against one.", "The hull is built from a list of measured and predicted phases of these elements, in the same method. Most of those were relaxed by a learned potential and then loosely by DFT, which in a few left the potential's cell as it was.", "In our tests the cohesive energies of 22 transition metals missed by 0.4 eV per atom on average, and a compound carries its elements' errors in proportion.", "The states at the Fermi level are averaged over about 0.1 eV.", "A label such as Al1 counts that element's sites, in the structure's order.", "The formation energy is relative to fcc Ca, ferromagnetic bcc Fe and fcc Al.", "Our list of phases has no other structure of this formula, so none was compared.", "r²SCAN puts the magnetic metals Cr, Fe and Co too low in energy beside many of their compounds, so one that has been made can seem unstable, most of all where that element is among its competing phases. In our tests, the formation energies of CoSb, Co₂P, Zr₂Co, HfCo₂, FeGe, FeSi and Cr₃Si lay about 0.1 to 0.2 eV per atom above measured ones, but those of Pt's alloys with Cr or Fe (CrPt₃, FePt, FePt₃ and Fe₃Pt) lay about as far below.", "r²SCAN can give a metal moments that are too large, or that the real one lacks, and can choose the wrong order."], "caution": "Some of these results are doubtful; see the notes after them.", "values": {"formation_energy_eV_per_atom": -0.234, "energy_above_hull_meV_per_atom": 0, "cohesive_energy_eV_per_atom": 3.88, "band_gap_eV": 0.0, "states_at_fermi_level_per_eV_per_atom": 0.2, "unenhanced_sommerfeld_coefficient_mJ_per_K2_per_mol_of_atoms": 0.47, "density_g_per_cm3": 3.45, "volume_Å3_per_atom": 15.6, "magnetic_order": "ferromagnetic", "kind_of_order_is_decided_in_this_method": false, "net_moment_μB_per_formula_unit": 1.81, "dimensions_of_bonding": 3, "is_polar": false, "nearest_neighbours_Å": {"Fe–Al": 2.51, "Al–Al": 2.55, "Ca–Al": 3.09}, "neighbours": {"Ca": "16 Al at 3.09 to 3.59 Å and 4 Fe at 3.41 Å", "Fe": "10 Al at 2.51 to 2.72 Å and 2 Ca at 3.41 Å [icosahedron]", "Al1": "2 Fe at 2.54 Å, 8 Al at 2.68 to 2.78 Å and 2 Ca at 3.28 Å [distorted icosahedron]", "Al2": "2 Fe at 2.55 Å, 8 Al at 2.55 to 2.90 Å and 2 Ca at 3.14 and 3.20 Å [distorted icosahedron]", "Al3": "8 Al at 2.55 to 3.02 Å, 2 Fe at 2.61 Å and 1 Ca at 3.14 Å", "Al4": "9 Al at 2.60 to 3.02 Å, 2 Fe at 2.72 Å and 1 Ca at 3.09 Å", "Al5": "2 Fe at 2.51 Å, 8 Al at 2.60 to 2.78 Å and 2 Ca at 3.16 and 3.59 Å"}, "lowest_mixture_of_other_formulas": [{"formula": "Fe4Al13", "space_group": "C2/m", "share_of_atoms": 0.654, "formation_energy_eV_per_atom": -0.221, "structure_is_from": "the Materials Project"}, {"formula": "CaAl2", "space_group": "Fd-3m", "share_of_atoms": 0.231, "formation_energy_eV_per_atom": -0.363, "structure_is_from": "the Materials Project"}, {"formula": "Al", "share_of_atoms": 0.115}], "energy_above_that_mixture_meV_per_atom": -6}, "structure": {"cell": {"a": 8.9, "b": 10.15, "c": 8.98}, "sites": [["Ca", "4c", 0, 0.1232, 0.25], ["Fe", "8d", 0.25, 0.25, 0], ["Al", "8e", 0.2295, 0, 0], ["Al", "8f", 0, 0.1615, 0.5973], ["Al", "8f", 0, 0.3766, 0.0502], ["Al", "8g", 0.1524, 0.6248, 0.25], ["Al", "8g", 0.2305, 0.3599, 0.25]], "relaxed_in": "r²SCAN", "before_relaxation": {"source": "a calculated one from the Alexandria database", "space_group": "Cmcm", "cell": {"a": 8.96, "b": 10.169, "c": 8.997}, "sites": [["Ca", "4c", 0, 0.1229, 0.25], ["Fe", "8d", 0.25, 0.25, 0], ["Al", "8e", 0.2275, 0, 0], ["Al", "8f", 0, 0.1573, 0.5961], ["Al", "8f", 0, 0.3744, 0.045], ["Al", "8g", 0.1527, 0.6273, 0.25], ["Al", "8g", 0.227, 0.3592, 0.25]]}}, "notes_on_the_results": {"notes": ["The relaxed crystal is itself among the listed phases, one from Alexandria.", "The magnetic order is undecided, since the lowest states are too close to rank with confidence."]}, "run_times": {"relaxation_and_ground_state": ["The learned potential PET-OMat, first guess at the structure, which DFT may not use (26 atoms): 7 s on 4 vCPUs (Intel Xeon).", "r²SCAN single point (26 atoms, 32 k-points, spin-polarised): 27 s on 4 vCPUs (AMD EPYC).", "r²SCAN single point, 26 runs: from 9 s (26 atoms, 128 k-points, light settings) to 73 s (52 atoms, 128 k-points, spin-polarised) on 16 vCPUs (AMD EPYC), summing to 13 min.", "r²SCAN relaxation, 4 runs (spin-polarised): from 38 s (26 atoms, 108 k-points, 5 steps) to 70 s (52 atoms, 64 k-points, 5 steps) on 16 vCPUs, summing to 3.2 min.", "r²SCAN single point with band energies (26 atoms, 256 k-points, bands at 103 k-points, spin-polarised): 58 s on 16 vCPUs (AMD EPYC).", "Together these used 4.7 vCPU-hours."]}}